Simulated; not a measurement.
{"material": "amorphous W₅₈Ir₃₇Fe₅", "nominal_atomic_percent": {"Fe": 5.0, "Ir": 37.0, "W": 58.0}, "how_its_cells_were_made": "The learned potential PET-OMat-S 1.0 cooled 6 melts of about 100 atoms (starting temperature 2700 to 3100 K) at 22 to 73 K/ps, with its pressure corrected to DFT's, to 45% of their starting temperature, and then to 300 K in a few ps. VASP, in r²SCAN at one k-point, with collinear spin from a ferromagnetic start, then relaxed each glass's atoms and volume at 0 K. So fast a quench leaves more disorder than a real glass has, and the composition may really crystallise or unmix.", "cell": "Number 5 of 6. One cell's values scatter about the glass's.", "atoms_in_the_cell": {"Fe": 5, "Ir": 36, "W": 57}, "structure": {"method": "A learned potential's quench, relaxed in r²SCAN by VASP.", "cubic_cell_side_angstrom": 11.521, "positions_angstrom": {"Fe": [[4.66, 9.81, 10.74], [2.5, 9.55, 0.62], [11.26, 3.02, 4.74], [2.79, 4.92, 10.01], [3.93, 4.65, 7.58]], "Ir": [[2.62, 2.72, 0.07], [2.23, 2.74, 4.61], [10.85, 8.09, 1.24], [7.94, 1.61, 0.92], [4.25, 4.49, 4.99], [5.91, 6.06, 6.52], [0.29, 9.89, 11.0], [10.57, 1.35, 8.52], [9.65, 3.89, 9.68], [5.19, 10.37, 4.18], [9.76, 6.52, 7.2], [6.32, 7.98, 10.58], [7.32, 10.49, 0.25], [4.43, 2.96, 9.51], [6.78, 5.33, 3.97], [7.37, 9.01, 2.68], [6.04, 1.25, 8.02], [3.05, 11.0, 2.82], [7.66, 5.02, 8.31], [7.74, 10.0, 5.22], [9.54, 10.07, 9.73], [1.99, 7.59, 2.1], [7.18, 4.27, 1.5], [8.18, 0.9, 9.82], [0.65, 9.98, 2.35], [3.12, 8.55, 4.29], [5.55, 0.68, 10.49], [2.34, 5.31, 0.99], [2.86, 9.35, 7.02], [8.66, 2.11, 5.27], [3.59, 3.63, 2.54], [11.3, 8.09, 8.88], [9.26, 4.03, 3.39], [3.14, 0.08, 5.62], [10.74, 3.6, 7.13], [7.26, 8.21, 7.07]], "W": [[5.24, 2.4, 0.98], [1.72, 5.42, 3.94], [10.08, 9.03, 6.45], [0.85, 3.12, 2.16], [8.61, 7.41, 4.78], [2.5, 6.84, 8.51], [2.42, 9.39, 9.55], [0.86, 0.72, 3.86], [10.84, 5.53, 4.91], [3.48, 0.14, 8.55], [6.41, 0.83, 5.51], [6.23, 6.81, 1.66], [6.77, 10.24, 9.15], [6.21, 3.45, 6.3], [0.51, 4.15, 11.0], [1.32, 0.75, 9.9], [10.02, 1.64, 2.71], [8.52, 8.27, 0.46], [8.47, 4.72, 5.84], [5.93, 7.89, 4.53], [1.81, 2.99, 8.68], [3.37, 0.29, 0.17], [4.5, 1.57, 3.84], [11.36, 5.65, 1.92], [0.01, 7.82, 3.84], [9.88, 9.87, 3.62], [9.63, 3.85, 0.78], [6.85, 2.59, 3.36], [1.08, 1.37, 6.74], [3.86, 2.3, 6.83], [7.91, 0.05, 3.16], [10.2, 6.35, 10.79], [0.86, 7.44, 6.4], [0.28, 10.53, 7.95], [10.37, 0.28, 5.49], [1.19, 7.19, 10.98], [7.73, 5.72, 10.9], [6.91, 3.16, 10.38], [1.72, 4.52, 6.47], [4.57, 8.89, 1.95], [3.49, 6.8, 6.04], [8.58, 11.19, 7.43], [0.2, 5.42, 8.7], [4.94, 8.05, 8.31], [8.57, 7.88, 9.14], [9.79, 10.91, 1.03], [10.41, 1.59, 11.15], [8.31, 2.57, 7.86], [8.85, 6.4, 2.27], [5.45, 10.23, 6.87], [4.83, 4.92, 0.31], [0.91, 0.64, 1.13], [4.1, 6.21, 2.94], [5.38, 5.57, 9.29], [3.84, 7.31, 11.21], [0.99, 9.98, 5.24], [5.55, 0.0, 1.76]]}}, "density": {"method": "The volume that VASP's r²SCAN gave after the learned potential's quench.", "known_error": "Against 31 measured amorphous metals it was 3% high on average, and its root-mean-square error in a change was 9%.", "g_per_cm3": 19.2}}